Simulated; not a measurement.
{"formula": "Rb4Np3O10", "space_group": "I4/mmm", "property": "orbital make-up of the electronic states", "method": {"name": "r²SCAN+U (U = 1 eV on Np), with Löwdin's projections of the states", "program": "dft", "known_error": "We haven't tested it with a U on an f shell, and without a U another choice of orbitals often changes a share by 10 to 60% of itself, and typically moves a centre by 0.1 eV, or by 0.3 for an early metal's d and 0.7 for a metal's p."}, "notes": ["The DFT code projects the states on free atoms' orbitals, made orthogonal by Löwdin's method, and our own script averages over energy, so counts and shares are approximate.", "A shell's centre is the mean energy of the middle 80% of its filled states, over all its element's atoms, and its marks are the means around their 10% and 90% points. Its count includes its share of the bonds, so a formally empty shell has one too.", "What a shell has below the lowest energy that is counted, as in the 2s bands of N, O and F, is left out, so its count can be short.", "Energies are from the Fermi level, and states are counted down to −12 eV, or −17 for Rb 4p. A shell may have gaps between its marks, so its centre is a mean and needn't be a level. Weight in a distant band can pull a mark far out, and the centre too.", "The U lowers the filled states of the shell that it acts on and raises the empty ones, so these figures depend on its size.", "In reality the 5f states of Np are much changed by spin–orbit coupling and by correlation, which are left out, so their figures are only a rough guide.", "Densities of states are of both spins, and are converged to about 5%, except beside narrow peaks and in dips. Those at the Fermi level are averaged over about 0.1 eV, so beside a steep edge they take in its tail.", "The empty d shell of Rb isn't projected on, though those of Ca, Sr and Ba are. So the other atoms' figures take in part of that weight, and can read up to about a fifth higher than they would beside one of those three.", "The rest of the states lies in shells that aren't named, such as most elements' outer s, or in no orbital, as between the atoms. Most metals' empty p shells aren't projected on, so their neighbours' counts and shares take in part of that weight.", "The d shell of Np is wide enough to take in part of the neighbours' states, so its weight in the filled states and at the Fermi level can be too high.", "These states are calculated without spin–orbit coupling, which would split Rb 4p.", "The remaining notes are on the crystal's structure and ground state.", "The ground state's moments on neptunium are the spins alone, without the orbital moments that spin–orbit coupling brings. The real moments on neptunium, and their order, may be quite different, or they may vanish.", "r²SCAN+U can choose the wrong magnetic order, or give one to a crystal that really has none."], "caution": "The crystal's structure or ground state is in some doubt; see the notes after the results.", "structure": {"cell": {"a": 4.335, "c": 31.284}, "sites": [["Rb", "4e", 0, 0, 0.2934], ["Rb", "4e", 0, 0, 0.4304], ["Np", "2a", 0, 0, 0], ["Np", "4e", 0, 0, 0.139], ["O", "4c", 0, 0.5, 0], ["O", "4e", 0, 0, 0.0763], ["O", "4e", 0, 0, 0.2], ["O", "8g", 0, 0.5, 0.1394]], "relaxed_in": "r²SCAN+U (U = 1 eV on Np)", "starting_structure": "a calculated one from the Alexandria database"}, "values": {"filled_shells": {"Rb 4p": {"electrons_per_atom": 5.9, "centre_eV": -10.95, "lower_mark_eV": -11.4, "upper_mark_eV": -10.6}, "Np 6d": {"electrons_per_atom": 1.6, "centre_eV": -4.63, "lower_mark_eV": -6.9, "upper_mark_eV": -3.4}, "Np 5f": {"electrons_per_atom": 3.6, "centre_eV": -2.65, "lower_mark_eV": -4.3, "upper_mark_eV": -0.6}, "O 2p": {"electrons_per_atom": 4.7, "centre_eV": -3.66, "lower_mark_eV": -5.1, "upper_mark_eV": -2.3}}, "states_at_the_fermi_level_per_eV_per_atom": 0.089, "mean_states_per_eV_per_atom_in_ranges_from_the_fermi_level": {"−1.5 to 0 eV": 0.12, "−0.3 to 0 eV": 0.093, "0 to 0.3 eV": 0.1, "0 to 1.5 eV": 0.51}, "shares_at_the_fermi_level_percent": {"Np 5f": 82, "O 2p": 13, "Np 6d": 2, "the rest": 3}, "states_at_the_fermi_level_per_eV_per_atom_of_its_element": {"Np 6d": 0.01, "Np 5f": 0.42, "O 2p": 0.019}}, "ground_state": {"method": "r²SCAN+U", "program": "dft", "energy_above_hull_meV_per_atom": 39, "magnetic_order": "ferromagnetic", "kind_of_order_is_decided_in_this_method": false}, "notes_on_the_results": {"notes": ["Within 1.5 eV of the Fermi level the density of states, per eV and atom and averaged over about 0.1 eV, is highest (0.99) at +1.30 eV. Unaveraged, it is under 0.002, as in a gap or a very light band, from about −1.63 to −1.18 eV.", "The remaining notes are on the crystal's structure and ground state.", "The magnetic order is undecided, since the lowest states are too close to rank with confidence.", "The electrons with a U may settle in several states, and this is the lowest that a search found in this cell.", "The crystal comes out as a metal with its U, which suits insulators: a U favours moments, and an order of charges or orbitals that would open a gap can be missed."]}, "run_times": {"this_property": ["r²SCAN+U single point with density of states (17 atoms, 192 k-points, 1,125-point k-mesh for the density of states, spin-polarised): 3.2 min on 16 vCPUs (Intel Xeon)."]}}